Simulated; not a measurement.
{"material": "amorphous Si₆₇B₁₉Al₈Ca₆ oxide", "nominal_atomic_percent": {"Al": 2.85, "B": 6.77, "Ca": 2.14, "O": 64.35, "Si": 23.89}, "how_its_cells_were_made": "The learned potential PET-MAD-S 1.6 cooled 6 melts of about 100 atoms (starting temperature 4000 to 4400 K) at 110 to 120 K/ps, with its pressure corrected to DFT's, to 45% of their starting temperature, and then to 300 K in a few ps. VASP, in r²SCAN+rVV10 without spin, then relaxed each glass's atoms and volume at 0 K. Springs kept the hot anions from pairing. So fast a quench leaves more disorder than a real glass has, and the composition may really crystallise or unmix.", "caution": "Some of these results are doubtful; see the notes after them.", "cells": 6, "density": {"method": "The volume that VASP's r²SCAN+rVV10 gave after the learned potential's quench.", "known_error": "It was 4% from the measured density (root mean square) in 45 oxide glasses and dense films.", "g_per_cm3": 2.35}, "thermal_conductivity": {"method": "Calculated by the harmonic theory of Allen and Feldman, in r²SCAN+rVV10 without spin, by our plane-wave PAW DFT code. That relaxed each cell's atoms again at its volume, to 0.003 eV/Å, and found its force constants by perturbation theory, at 500 eV and Γ. They were interpolated to 4×4×4 wavevectors, with the long-ranged forces of the Born charges. A mode's diffusivity sums its couplings to the others by the heat flux, and we gave that sum's delta function a Gaussian's standard deviation of 1.5 to 1.6 meV, which is four spacings of the lower half of the modes. The modes have Bose–Einstein statistics, and the structure is frozen at every temperature. Anharmonicity, the long free paths of sound waves, any electrons' heat and a film's interfaces are left out.", "known_error": "It usually reads low, and it failed its check on films. For about 55 bulk oxide glasses at room temperature, it gave a median 0.8 of the measured value, and 0.65 to 1.1 for eight in ten. About a quarter of those were measured as diffusivities, which we multiplied by our own heat capacities. For 19 oxide and nitride films the median was 0.8 too, but that range was 0.5 to 1.6, and it predicted the changes between one laboratory's films no better than assuming none. In–Zn and In–Ga–Zn oxides read 0.45 to 0.75, and no oxide of Hf or Zr could be checked. Other temperatures are nearly unchecked, and the cold values can be much lower still, as Si₃N₄'s was at 100 K.", "numerical_tests": "In tests on three to fourteen oxide cells each, other k-points, a higher cutoff or HSE06 moved the value at 300 K by under 2%. Twice the atoms moved Al₂O₃'s by 2%, and SiO₂'s by −1 ± 8%. VASP's force constants, with our own sum, agreed within 3% in two cells.", "cautions": ["Some of these results are doubtful; see the notes after them."], "at_300_k_w_per_m_k": 0.888, "its_standard_error_over_the_cells": 0.03, "by_cell_at_300_k_w_per_m_k": {"1": 0.963, "2": 0.858, "3": 0.831, "4": 0.925, "5": 0.811, "6": 0.944}, "thermal_diffusivity_at_300_k_mm2_per_s": 0.499, "by_temperature_w_per_m_k": {"100 K": 0.445, "150 K": 0.616, "200 K": 0.736, "250 K": 0.823, "300 K": 0.888, "400 K": 0.978, "500 K": 1.03, "600 K": 1.07}, "notes_on_the_results": {"cautions": ["In cell 1, some interpolated modes away from Γ are imaginary, and are left out."]}}, "minimum_thermal_conductivity": {"method": "Cahill and Pohl's formula, for comparison, with the speeds of sound from Voigt's averages of VASP's r²SCAN+rVV10 elastic constants. For those a learned potential proposed how the ions follow a strain.", "known_error": "For about 75 oxides and nitrides, the value at 300 K was a median 1.0 times the measured one, and 0.7 to 1.6 for eight in ten. Such cells' Young's moduli average about a fifth under the measured ones, so the speeds are probably a tenth low.", "longitudinal_and_transverse_speeds_km_per_s": [5.69, 3.35], "at_300_k_w_per_m_k": 1.0, "at_high_temperature_w_per_m_k": 1.2}, "thermodynamics": {"method": "Our harmonic sums over the same r²SCAN+rVV10 modes of our DFT code, at constant volume.", "known_error": "They weren't checked against measurements. They leave out anharmonicity, expansion, the glass transition and the configurational entropy.", "heat_capacity_j_per_g_k": {"100 K": 0.276, "150 K": 0.429, "200 K": 0.558, "250 K": 0.666, "300 K": 0.758, "400 K": 0.9, "500 K": 0.999, "600 K": 1.07}, "vibrational_entropy_at_300_k_j_per_k_and_mole_of_atoms": 14.3, "zero_point_energy_mev_per_atom": 106.0}, "vibrations": {"method": "Our sums over the same harmonic r²SCAN+rVV10 modes and Allen–Feldman diffusivities of our DFT code, with the cells pooled. A participation ratio is 1 where all atoms share a mode's energy equally.", "known_error": "They weren't checked against measurements. In four cells of various glasses, VASP's wavenumbers agreed within about 5 cm⁻¹ (root mean square). So small a cell describes the lowest band poorly, and overstates a localised mode's participation ratio.", "columns": ["per cent of the modes", "their mean diffusivity in mm²/s", "per cent of the conductivity at 300 K", "their mean participation ratio at Γ", "per cent of the infrared intensity at Γ, by the Born charges of every cell"], "by_wavenumber_per_cm": {"0 to 100": [6.4, 0.872, 18.7, 0.44, 0.1], "100 to 200": [11.8, 0.708, 27.2, 0.44, 0.7], "200 to 300": [11.7, 0.571, 20.2, 0.45, 1.2], "300 to 400": [12.1, 0.44, 14.5, 0.45, 3.6], "400 to 500": [10.9, 0.336, 8.7, 0.43, 8.6], "500 to 600": [6.1, 0.252, 3.0, 0.35, 4.0], "600 to 700": [6.3, 0.304, 3.1, 0.29, 3.8], "700 to 800": [6.4, 0.271, 2.2, 0.29, 4.5], "800 to 900": [5.0, 0.123, 0.7, 0.18, 4.8], "900 to 1000": [4.5, 0.099, 0.3, 0.13, 11.8], "1000 to 1100": [7.1, 0.156, 0.6, 0.17, 25.7], "1100 to 1200": [6.2, 0.237, 0.6, 0.17, 14.0], "1200 to 1300": [2.1, 0.159, 0.1, 0.09, 4.1], "1300 to 1400": [1.5, 0.106, 0.0, 0.05, 5.9], "1400 to 1500": [1.5, 0.147, 0.0, 0.04, 5.8], "1500 to 1600": [0.2, 0.129, 0.0, 0.02, 0.9], "1900 to 2000": [0.1, 0.02, 0.0, 0.02, 0.3], "2000 to 2100": [0.1, 0.017, 0.0, 0.02, 0.2]}}, "dielectric_response": {"method": "Perturbation theory in r²SCAN+rVV10 by our DFT code, on a shifted 2×2×2 mesh, with the ions' part from the harmonic modes at Γ. One soft mode can dominate that part in a cell, so these are medians over every cell.", "known_error": "These weren't themselves checked against measurements. In 356 oxide cells both constants were a median 2% above those of a method in VASP, whose static constant erred by about 25% against measured oxides. That one was 1.6 to 1.8 times too high for five of nine films with much La or Zr, and only 0.4 to 0.6 of the four highest measured constants, those of Nb₂O₅, SrTa₂O₆, LaLuO₃ and a bismuth borate.", "electronic_dielectric_constant": 2.26, "static_dielectric_constant": 4.66, "mean_born_charges_e": {"Al": 2.69, "B": 2.2, "Ca": 2.33, "O": -1.62, "Si": 3.22}}, "notes_on_the_results": {"caution": ["In these cells, as last relaxed in r²SCAN+rVV10 by our DFT code, boron has only two neighbours within 2 Å at 2 of 41 sites. The learned potential's fast quench often leaves such atoms, which a real glass needn't have. In r²SCAN+rVV10, cells with them typically have a harmonic mode at 1,800 to 2,100 cm⁻¹, which cells without them lack."]}, "run_times": ["r²SCAN+rVV10 relaxation, perturbation theory with a field and Allen–Feldman sums in our DFT code, 6 runs (98 to 101 atoms): 391 to 480 s each on 16 vCPUs (AMD EPYC)."]}